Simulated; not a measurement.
{"series": "Loss of OEt from Sc(OEt)Z2 as a radical, in the gas", "what_changes": "the ligand Z, which stays", "about": "These values are gathered from the members' own records, and the series may have further members that aren't given here. A pair of members is compared in the methods that have both. The methods disagree on it if two put it in opposite orders, each by more than any stated margin, and it's otherwise too close to tell if one is within that margin. Signs are counted likewise. A percentage is null where the mean size is within the margin. Agreement between methods doesn't show that they're right.", "quantities": [{"quantity": "the reaction's enthalpy at 298 K, in kJ/mol", "methods_and_checks": ["Single points, in Gaussian bases, on PBE0-D3(BJ) structures, with shared vibrational and spin–orbit terms. CCSD(T) is in a triple-zeta basis, with MP2's correction to quadruple zeta. A member may never have been made. The check that follows covers only the members that are marked as within it. On 30 measured transition metals' bond enthalpies (nearly all to F, Cl or methyl, and none of them to Zr or Hf), ωB97M-V is off by a mean of 18 kJ/mol (4.8%), and passes the marks that were set beforehand."], "members": [{"member": "ScCp2(OEt) (Z = Cp)", "note": "ωB97M-V's reaction energy is 31 kJ/mol below CCSD(T)'s 478 (both electronic), so the main value is unsure.", "ωB97M-V": 429.6, "PBE0-D3(BJ)": 415.8, "r²SCAN-D4": 424.9, "ωB97M(2)": 451.5, "CCSD(T)": 460.2}, {"member": "ScCl2(OEt) (Z = Cl)", "note": "ωB97M-V's reaction energy is 30 kJ/mol below CCSD(T)'s 521 (both electronic), so the main value is unsure.", "ωB97M-V": 476.3, "PBE0-D3(BJ)": 468.1, "r²SCAN-D4": 471.9, "ωB97M(2)": 492.7, "CCSD(T)": 506.2}, {"member": "Sc(OEt)3 (Z = OEt, ethoxo)", "ωB97M-V": 467.4, "PBE0-D3(BJ)": 448.0, "r²SCAN-D4": 448.5, "ωB97M(2)": 467.4, "CCSD(T)": 487.3}], "agreement": {"margin": 4.0, "all methods": {"on_each_member's_sign": {"agree": 3, "disagree": 0}, "on_each_pair's_order": {"agree": 3, "disagree": 0}}, "PBE0-D3(BJ) against ωB97M-V": {"on_each_member's_sign": {"agree": 3, "disagree": 0}, "on_each_pair's_order": {"agree": 3, "disagree": 0}, "mean_difference": -13.8, "mean_absolute_difference_as_percent_of_the_mean_size": 3.0, "mean_absolute_difference_in_changes_between_members_as_percent_of_their_mean_size": 24.0}, "r²SCAN-D4 against ωB97M-V": {"on_each_member's_sign": {"agree": 3, "disagree": 0}, "on_each_pair's_order": {"agree": 3, "disagree": 0}, "mean_difference": -9.33, "mean_absolute_difference_as_percent_of_the_mean_size": 2.0, "mean_absolute_difference_in_changes_between_members_as_percent_of_their_mean_size": 31.0}, "ωB97M(2) against ωB97M-V": {"on_each_member's_sign": {"agree": 3, "disagree": 0}, "on_each_pair's_order": {"agree": 3, "disagree": 0}, "mean_difference": 12.8, "mean_absolute_difference_as_percent_of_the_mean_size": 2.8, "mean_absolute_difference_in_changes_between_members_as_percent_of_their_mean_size": 46.9}, "CCSD(T) against ωB97M-V": {"on_each_member's_sign": {"agree": 3, "disagree": 0}, "on_each_pair's_order": {"agree": 3, "disagree": 0}, "mean_difference": 26.8, "mean_absolute_difference_as_percent_of_the_mean_size": 5.9, "mean_absolute_difference_in_changes_between_members_as_percent_of_their_mean_size": 22.9}}}, {"quantity": "the length of the bond that breaks, in Å", "methods_and_checks": ["Relaxed in PBE0-D3(BJ), in the DFT code. On 33 measured gas-phase bond lengths, PBE0-D3(BJ) is off by a mean of 0.009 Å (0.5%), and passes the marks that were set beforehand."], "members": [{"member": "ScCp2(OEt) (Z = Cp)", "PBE0-D3(BJ)": 1.888}, {"member": "ScCl2(OEt) (Z = Cl)", "PBE0-D3(BJ)": 1.816}, {"member": "Sc(OEt)3 (Z = OEt, ethoxo)", "PBE0-D3(BJ)": 1.873}]}]}